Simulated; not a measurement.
{"subject": "A step of wet etching: the Si–O bond of Si(OH)₃–OSiH₃, attacked in water by HF₂⁻, with 1 further water molecule", "context": "The cluster is a free molecule that stands for one site of SiO₂, with no lattice to hold it. The etchant is met in buffered and dilute HF. Clusters and etchants are crossed systematically, so this needn't be a workable etch, and one step's rate isn't a film's etch rate.", "cluster_smiles": "O[Si:1](O)(O)[O:2][SiH3]", "etchant_smiles": "[F-:3].F", "numbered_atoms": "1 is the centre, 2 leaves it, and 3 or an atom like it attacks. Protons on N, O, S and halogens are free to move, so the names are of the starting forms.", "total_charge": -1, "method": {"search": "A learned potential (OrbMol-v2), with a correction for the solvent that we fitted to DFT, searched at random for the complexes, intermediates and saddles, with protons passing directly or by way of the other molecules. It kept only paths on which the named etchant breaks the named bond, though a water may bind the centre too, and which leave the cluster's other bonds whole. So an attack by another of the molecules, on another bond or on a capping group may be faster. Most of that search ran on a quicker network that we taught to copy the potential, which then refined the lowest. All structures are closed shells, so no path by way of radicals, or of the solid's own electrons and holes, was searched.", "structures_and_vibrations": "B3LYP-D4 in PySCF, in a C-PCM continuum of water with SMD's radii (but at least 2 Å for metals), then converged the lowest candidates, followed each saddle downhill to both its ends by relaxations in short steps, and gave the vibrations, by differences of its forces. Its basis is def2-SVP on H to F, and def2-TZVP on heavier atoms without the main groups' f functions, with diffuse functions on N, chalcogens and halogens. Every structure, vibration and energy here is from DFT or beyond. ", "energies": "Final energies are single points by PySCF, in the def2-TZVPD basis with density fitting, in SMD's continuum of water at 25 °C, with SMD18's radii for Br and I and at least 2 Å for each metal. Elements past Kr have def2's scalar-relativistic core potentials, and there is no other relativity, no spin–orbit coupling and no counterpoise correction. The second continuum is C-PCM, with 1.2 times the van der Waals radii (1.32 Å for H, and at least 2.4 Å for metals) and no surface tensions. The values in a vacuum are on the same structures. There most ions with two or more negative charges don't bind their last electrons, which only the basis holds in. CCSD(T) is a composite estimate of its basis limit in a vacuum, with ωB97M-V's solvation energy added: Hartree–Fock in quadruple zeta, MP2's correlation extrapolated from triple and quadruple zeta (both by PySCF), and Psi4's DLPNO-CCSD(T) less its local MP2 in triple zeta, with its normal cut-offs, but for a tight one on pairs and looser ones on triples. The bases are jun-cc-pV(n+d)Z for H, B to F and Al to Cl, cc-pwCVnZ for the d block, and aug-cc-pwCVnZ less its highest diffuse shell for the heavier p block, with core potentials from Cu on. The d block's outer cores and the heavier p block's d shells are correlated, and other cores are frozen. On 14 small reactions of ours, the local approximation was 0.014 eV (0.6% of their mean size) from canonical CCSD(T) on average, and at most 0.04 eV (3%), and bound every complex a little too weakly.", "charges_and_bond_orders": "Charges, Wiberg's bond orders (both in intrinsic atomic orbitals) and frontier levels are ωB97M-V's in SMD. Atoms are numbered by their lines in that point's own structure, and angles are in degrees.", "free_energies": "A free energy adds to each method's energy the zero-point and thermal terms of a rigid rotor and harmonic oscillator, with Grimme's free-rotor entropy for soft modes, at 1 mol/L. Each state is the lowest arrangement that was found for it, with no symmetry number or entropy of conformers, so values are for one bond. Changes of conformer and of hydrogen bonds, the moves of protons away from an intermediate's centre or within the reactants' and products' complexes, and a metal's uptake of water are all taken to be fast.", "barriers_and_rates": "The barrier is the largest rise in free energy along the path, from the separate reactants, their complex, or any intermediate that is reached before that rise's top. B3LYP-D4, with estimated thermal terms, judges which minima off the path are so reached. But where such a minimum seemed deep enough to raise the barrier, and its way in lay within about 30 kJ/mol of that top, ωB97M-V at 25 °C settles it for all methods. Every method's barrier is along the path that is lowest by ωB97M-V, which needn't be its own lowest. Rates are Eyring's, with no tunnelling or recrossing. The continuum is that of pure water at 25 °C at every temperature, which is a rough stand-in for a hot or concentrated bath, and its own entropy is counted in the energy. Bringing molecules together costs a gas's entropy here, so a barrier from the separate reactants probably grows too fast with temperature, by roughly 15 kJ/mol in 100 K, and these rates give no reliable activation energy."}, "known_errors": "These calculations missed their check against measurements, in every method. On 31 measured rates of molecules in water, ωB97M-V's barriers are 13 kJ/mol (17%) off on average, which is over a hundredfold in rate. It orders 49 of 53 clearly different pairs of molecules' rates rightly, but its differences are about as far off as the measured ones are large. Against 19 etch rates of Si, Ge and their compounds, each taken as one site's barrier, it's 27 kJ/mol (30%) off, and orders only 16 of 21 clear pairs rightly, so it doesn't predict selectivities. Its 22 activation energies are 30 kJ/mol (51%) too low on average. No molecule tested an oxidation, fluoride's attack on Si, or any bond of Si or Ge but Si–O, and nothing tested HfO₂, ZrO₂, a low-k film or any III–V compound but AlN. For Si–O bonds, ωB97M-V's barriers are 13 kJ/mol (19%) too high on average for four methylsiloxanes with H₃O⁺ and OH⁻, but 30 (30%) too low against six etch rates of silica. The continuum alone hydrates a small ion too weakly, so with few waters the separate reactants lie too high, by tens of kJ/mol where there are none, and the levels above them are too low. The barrier can still be much higher, with so little water to carry a proton or hydrate the group that leaves. In our own tests, three new searches in place of the one, with an earlier and less thorough way of following them up, moved 102 barriers by 4 kJ/mol (6%) on average, 13 of them by over 10, and by at most 26. Converging and vibrating the structures again in a triple-zeta basis on every atom moved 21 smaller cases' barriers by 1.2 kJ/mol (1.4%) on average, and by at most 4. The forces leave out the grid's response. Adding it, on a finer grid, moved 34 structures' free energies by 0.3 kJ/mol on average (0.4% of a typical barrier), and by at most 3.", "separate_reactants": {"about": "The zero of every level is the cluster alone at 1 mol/L, and the etchant together with its waters at 1 mol/L, each in the continuum.", "cluster": {"centre": "Si2", "centre's_charge": 1.97, "centre's_neighbours": [{"atoms": "Si2–O5", "group": "O(Si), which leaves", "length_ang": 1.618, "bond_order": 0.72, "charge": -1.03, "hydrogen_bonds_accepted": 0}, {"atoms": "Si2–O1", "group": "OH", "length_ang": 1.633, "bond_order": 0.75, "charge": -0.91, "hydrogen_bonds_accepted": 0, "angle_from_the_leaving_atom": 112}, {"atoms": "Si2–O3", "group": "OH", "length_ang": 1.638, "bond_order": 0.75, "charge": -0.92, "hydrogen_bonds_accepted": 0, "angle_from_the_leaving_atom": 105}, {"atoms": "Si2–O4", "group": "OH", "length_ang": 1.633, "bond_order": 0.75, "charge": -0.91, "hydrogen_bonds_accepted": 0, "angle_from_the_leaving_atom": 112}], "highest_filled_eV": -11.136, "lowest_empty_eV": 0.59}, "etchant_with_its_waters": {"molecules": "HF₂⁻ + H₂O", "highest_filled_eV": -11.22, "imaginary_modes_counted_as_real_per_cm": ["16i"]}}, "mechanism": "associative: the centre takes a new group, and the bond breaks afterwards", "lowest_path_found": [{"point": "the reactants' complex", "molecules": "Si₂H₆O₄ + HF₂⁻ + H₂O", "free_energy_at_25_C_kJ_per_mol": {"ωB97M-V": 6.3, "PBE0-D3(BJ)": 4.7, "r²SCAN-D4": -2.2, "LC-ωPBE-D3(BJ)": 12.9, "CCSD(T)": 8.6, "ωB97M-V in C-PCM": 5.0}, "energy_without_thermal_terms_by_ωB97M-V_kJ_per_mol": -56.2, "centre": "Si2", "centre's_charge": 1.94, "centre's_neighbours": [{"atoms": "Si2–O5", "group": "O(Si), which leaves", "length_ang": 1.62, "bond_order": 0.72, "charge": -1.02, "hydrogen_bonds_accepted": 0}, {"atoms": "Si2–O1", "group": "OH", "length_ang": 1.638, "bond_order": 0.75, "charge": -0.94, "hydrogen_bonds_accepted": 0, "angle_from_the_leaving_atom": 109}, {"atoms": "Si2–O3", "group": "OH", "length_ang": 1.641, "bond_order": 0.74, "charge": -0.94, "hydrogen_bonds_accepted": 0, "angle_from_the_leaving_atom": 107}, {"atoms": "Si2–O4", "group": "OH", "length_ang": 1.634, "bond_order": 0.76, "charge": -0.94, "hydrogen_bonds_accepted": 0, "angle_from_the_leaving_atom": 107}]}, {"point": "saddle 1", "what": "Between the two ends of its descents, Si2–F7 forms.", "unstable_mode_per_cm": "124i", "that_mode_mostly_changes": ["Si2–F7"], "free_energy_at_25_C_kJ_per_mol": {"ωB97M-V": 35.3, "PBE0-D3(BJ)": 43.1, "r²SCAN-D4": 35.3, "LC-ωPBE-D3(BJ)": 44.1, "CCSD(T)": 37.3, "ωB97M-V in C-PCM": 36.6}, "energy_without_thermal_terms_by_ωB97M-V_kJ_per_mol": -25.6, "centre": "Si2", "centre's_charge": 1.91, "centre's_neighbours": [{"atoms": "Si2–O5", "group": "O(Si), which leaves", "length_ang": 1.67, "bond_order": 0.63, "charge": -1.04, "hydrogen_bonds_accepted": 0}, {"atoms": "Si2–O1", "group": "OH", "length_ang": 1.664, "bond_order": 0.69, "charge": -0.89, "hydrogen_bonds_accepted": 1, "angle_from_the_leaving_atom": 97}, {"atoms": "Si2–O3", "group": "OH", "length_ang": 1.658, "bond_order": 0.72, "charge": -0.92, "hydrogen_bonds_accepted": 0, "angle_from_the_leaving_atom": 98}, {"atoms": "Si2–O4", "group": "OH", "length_ang": 1.655, "bond_order": 0.73, "charge": -0.92, "hydrogen_bonds_accepted": 0, "angle_from_the_leaving_atom": 97}, {"atoms": "Si2–F7", "group": "F", "length_ang": 2.111, "bond_order": 0.25, "charge": -0.64, "hydrogen_bonds_accepted": 1, "angle_from_the_leaving_atom": 179}]}, {"point": "intermediate 1", "what": "an adduct", "molecules": "Si₂H₆O₄F⁻ + HF + H₂O", "free_energy_at_25_C_kJ_per_mol": {"ωB97M-V": 22.0, "PBE0-D3(BJ)": 28.1, "r²SCAN-D4": 17.2, "LC-ωPBE-D3(BJ)": 30.4, "CCSD(T)": 23.9, "ωB97M-V in C-PCM": 23.6}, "energy_without_thermal_terms_by_ωB97M-V_kJ_per_mol": -46.7, "centre": "Si2", "centre's_charge": 1.91, "centre's_neighbours": [{"atoms": "Si2–O5", "group": "O(Si), which leaves", "length_ang": 1.665, "bond_order": 0.66, "charge": -1.03, "hydrogen_bonds_accepted": 0}, {"atoms": "Si2–O1", "group": "OH", "length_ang": 1.674, "bond_order": 0.71, "charge": -0.92, "hydrogen_bonds_accepted": 0, "angle_from_the_leaving_atom": 122}, {"atoms": "Si2–O3", "group": "OH", "length_ang": 1.785, "bond_order": 0.5, "charge": -0.82, "hydrogen_bonds_accepted": 1, "angle_from_the_leaving_atom": 88}, {"atoms": "Si2–O4", "group": "OH", "length_ang": 1.685, "bond_order": 0.67, "charge": -0.89, "hydrogen_bonds_accepted": 1, "angle_from_the_leaving_atom": 118}, {"atoms": "Si2–F7", "group": "F", "length_ang": 1.748, "bond_order": 0.47, "charge": -0.65, "hydrogen_bonds_accepted": 0, "angle_from_the_leaving_atom": 91}]}, {"point": "saddle 2", "what": "Between the two ends of its descents, Si2–O5 breaks and H16 moves from F8 to O5.", "unstable_mode_per_cm": "93i", "that_mode_mostly_changes": ["Si2–O5"], "free_energy_at_25_C_kJ_per_mol": {"ωB97M-V": 38.4, "PBE0-D3(BJ)": 44.3, "r²SCAN-D4": 33.9, "LC-ωPBE-D3(BJ)": 46.6, "CCSD(T)": 41.0, "ωB97M-V in C-PCM": 41.2}, "energy_without_thermal_terms_by_ωB97M-V_kJ_per_mol": -28.0, "centre": "Si2", "centre's_charge": 1.94, "centre's_neighbours": [{"atoms": "Si2–O5", "group": "OH(Si), which leaves", "length_ang": 2.109, "bond_order": 0.27, "charge": -0.89, "hydrogen_bonds_accepted": 0}, {"atoms": "Si2–O1", "group": "OH", "length_ang": 1.643, "bond_order": 0.76, "charge": -0.94, "hydrogen_bonds_accepted": 0, "angle_from_the_leaving_atom": 87}, {"atoms": "Si2–O3", "group": "OH", "length_ang": 1.655, "bond_order": 0.72, "charge": -0.92, "hydrogen_bonds_accepted": 0, "angle_from_the_leaving_atom": 86}, {"atoms": "Si2–O4", "group": "OH", "length_ang": 1.659, "bond_order": 0.7, "charge": -0.91, "hydrogen_bonds_accepted": 0, "angle_from_the_leaving_atom": 82}, {"atoms": "Si2–F7", "group": "F", "length_ang": 1.665, "bond_order": 0.54, "charge": -0.64, "hydrogen_bonds_accepted": 0, "angle_from_the_leaving_atom": 178}], "other_changing_bonds": [{"atoms": "O5–H16", "length_ang": 1.053, "bond_order": 0.6}, {"atoms": "F8–H16", "length_ang": 1.367, "bond_order": 0.23}]}, {"point": "the products' complex", "molecules": "SiH₃O₃F + SiH₄O + F⁻ + H₂O", "free_energy_at_25_C_kJ_per_mol": {"ωB97M-V": 9.1, "PBE0-D3(BJ)": 7.6, "r²SCAN-D4": -1.8, "LC-ωPBE-D3(BJ)": 18.2, "CCSD(T)": 9.2, "ωB97M-V in C-PCM": 9.2}, "energy_without_thermal_terms_by_ωB97M-V_kJ_per_mol": -60.7, "centre": "Si2", "centre's_charge": 1.99, "centre's_neighbours": [{"atoms": "Si2–O5", "group": "OH(Si), which leaves", "length_ang": 3.452, "bond_order": 0, "charge": -0.92, "hydrogen_bonds_accepted": 1}, {"atoms": "Si2–O1", "group": "OH", "length_ang": 1.623, "bond_order": 0.78, "charge": -0.96, "hydrogen_bonds_accepted": 0}, {"atoms": "Si2–O3", "group": "OH", "length_ang": 1.625, "bond_order": 0.78, "charge": -0.95, "hydrogen_bonds_accepted": 0}, {"atoms": "Si2–O4", "group": "OH", "length_ang": 1.632, "bond_order": 0.75, "charge": -0.94, "hydrogen_bonds_accepted": 0}, {"atoms": "Si2–F7", "group": "F", "length_ang": 1.607, "bond_order": 0.62, "charge": -0.59, "hydrogen_bonds_accepted": 0}]}], "barrier": {"at_25_C_kJ_per_mol": {"ωB97M-V": 38.4, "PBE0-D3(BJ)": 44.3, "r²SCAN-D4": 37.5, "LC-ωPBE-D3(BJ)": 46.6, "CCSD(T)": 41.0, "ωB97M-V in C-PCM": 41.2}, "range_over_the_methods_kJ_per_mol": 9.1, "that_range_as_percent_of_ωB97M-V's_barrier": 24, "by_ωB97M-V_it_runs": "from the separate reactants to saddle 2", "its_parts_by_ωB97M-V_kJ_per_mol": {"energy_in_a_vacuum": -101.4, "the_continuum": 73.5, "zero_point_energy": 13.7, "thermal_enthalpy": -2.4, "minus_T_times_entropy": 55.0}, "the_same_rise_by_the_structures'_B3LYP-D4_kJ_per_mol": 58.6}, "rates": [{"celsius": 25, "barrier_by_ωB97M-V_kJ_per_mol": 38.4, "log10_of_the_rate_per_second_with_1_mol_per_L_of_etchant": {"ωB97M-V": 6.1, "PBE0-D3(BJ)": 5.0, "r²SCAN-D4": 6.2, "LC-ωPBE-D3(BJ)": 4.6, "CCSD(T)": 5.6, "ωB97M-V in C-PCM": 5.6}, "log10_of_the_dilute_rate_constant_from_the_separate_reactants_by_ωB97M-V_L_per_mol_s": 6.1}, {"celsius": 80, "barrier_by_ωB97M-V_kJ_per_mol": 48.5, "log10_of_the_rate_per_second_with_1_mol_per_L_of_etchant": {"ωB97M-V": 5.7, "PBE0-D3(BJ)": 4.8, "r²SCAN-D4": 6.2, "LC-ωPBE-D3(BJ)": 4.5, "CCSD(T)": 5.3, "ωB97M-V in C-PCM": 5.3}}], "net_reaction": {"about": "That bond's reaction with the neutral reagent, between separate molecules in the continuum with no explicit water, each at 1 mol/L but for water, which is pure. Against eight measured equilibria, ωB97M-V's net reactions are 28 kJ/mol (109%) too favourable for the four in which HF replaces a borate's OH, and 6 (47%) off on average for the rest. Against the NBS tables (Wagman et al., J. Phys. Chem. Ref. Data 11, Suppl. 2, 1982), ωB97M-V in SMD hydrates a lone HF 14 kJ/mol (43%) too weakly, and a water 4 kJ/mol (16%) too strongly, which by itself makes the side with HF too high.", "smiles": "F + O[Si](O)(O)O[SiH3] >> O[SiH3] + O[Si](O)(O)F", "free_energy_at_25_C_kJ_per_mol": {"ωB97M-V": -29.5, "PBE0-D3(BJ)": -27.8, "r²SCAN-D4": -32.4, "LC-ωPBE-D3(BJ)": -26.5, "CCSD(T)": -28.0, "ωB97M-V in C-PCM": -26.4}, "energy_without_thermal_terms_by_ωB97M-V_kJ_per_mol": -22.8}, "starts_in_the_search": 9555, "series": ["Si–OSiH₃, with OH or F on the centre, in which what changes is the number of F groups on the centre", "Si–OSiH₃, with OH or OSiH₃ on the centre, in which what changes is the number of OSiH₃ groups on the centre", "Si(OH)₂–OSiH₃, with OH or O⁻ on the centre, in which what changes is the number of O⁻ groups on the centre", "Si(OH)₃ bound to another Si through O, in which what changes is the group that leaves", "Si–OSiH₃, with OH or CH₃ on the centre, in which what changes is the number of CH₃ groups on the centre", "Si–OSiH₃, with OH or H on the centre, in which what changes is the number of H groups on the centre", "Si–OSiH₃, with OH or NH₂ on the centre, in which what changes is the number of NH₂ groups on the centre", "Si(OH)₃ bound to SiH₃ through a bridge, in which what changes is the bridge", "Si(OH)₃–OSiH₃ with each etchant"], "structures_ang": {"the separate cluster": ["O -1.291 1.929 0.038", "Si -0.788 0.436 0.470", "O 0.247 0.451 1.739", "O -2.203 -0.311 0.795", "O 0.019 -0.307 -0.720", "Si 1.414 -0.958 -1.309", "H -0.630 2.605 -0.171", "H -0.037 0.858 2.571", "H -2.192 -1.245 1.052", "H 2.207 0.100 -1.977", "H 2.203 -1.549 -0.201", "H 1.050 -2.008 -2.287"], "the reactants' complex": ["O -1.117 1.010 -0.037", "Si -0.157 -0.229 -0.512", "O 0.021 -1.327 0.695", "O 1.280 0.319 -1.063", "O -0.874 -0.991 -1.749", "Si -1.791 -2.262 -2.252", "F 0.118 2.075 2.078", "F 0.444 0.002 3.033", "O 2.254 2.328 0.483", "H -0.784 1.527 0.736", "H 0.200 -0.974 1.595", "H 1.713 1.044 -0.540", "H -1.797 -2.258 -3.732", "H -1.214 -3.534 -1.755", "H -3.177 -2.118 -1.746", "H 0.299 0.980 2.636", "H 3.052 2.081 0.974", "H 1.529 2.329 1.155"], "saddle 1": ["O -0.515 1.301 -0.348", "Si 0.509 0.170 0.315", "O 1.414 -0.758 -0.718", "O 1.041 0.414 1.863", "O -0.655 -0.970 0.684", "Si -1.359 -2.282 0.013", "F 1.942 1.648 -0.150", "F 4.291 1.608 0.153", "O -3.199 0.856 -0.825", "H -0.073 2.104 -0.661", "H 2.165 -0.298 -1.120", "H 1.719 1.100 1.941", "H -2.687 -2.478 0.645", "H -1.543 -2.121 -1.452", "H -0.540 -3.500 0.250", "H 3.298 1.619 0.026", "H -2.245 1.016 -0.643", "H -3.563 0.571 0.026"], "intermediate 1": ["O -0.004 -1.178 2.390", "Si 0.186 -0.604 0.829", "O -1.590 -0.550 0.654", "O 0.296 -1.682 -0.463", "O 0.224 1.027 0.498", "Si 1.422 2.124 0.252", "F 1.923 -0.639 1.011", "F -2.674 0.622 -1.097", "O -0.890 -0.697 -2.820", "H 0.836 -1.372 2.829", "H -2.041 -1.394 0.806", "H 1.204 -1.963 -0.646", "H 2.321 1.716 -0.855", "H 2.228 2.343 1.479", "H 0.767 3.404 -0.116", "H -2.189 0.099 -0.304", "H -1.585 -0.156 -2.398", "H -0.434 -1.100 -2.050"], "saddle 2": ["O -1.460 -0.378 1.561", "Si -0.213 0.682 1.706", "O 1.156 0.215 2.510", "O -0.130 2.000 0.702", "O 0.644 -0.272 0.031", "Si 1.402 0.470 -1.259", "F -0.854 1.483 3.018", "F -0.752 -2.215 -0.229", "O -1.696 -1.650 -2.639", "H -1.370 -1.120 0.919", "H 1.778 -0.303 1.979", "H -0.385 2.838 1.117", "H 2.442 1.377 -0.731", "H 0.446 1.211 -2.113", "H 2.033 -0.603 -2.066", "H 0.131 -1.175 -0.146", "H -1.806 -0.688 -2.630", "H -1.368 -1.871 -1.731"], "the products' complex": ["O -0.015 0.698 -2.390", "Si -0.939 -0.535 -1.881", "O -2.008 -0.089 -0.741", "O -0.074 -1.850 -1.450", "O 1.483 -0.824 0.561", "Si 1.058 -1.105 2.136", "F -1.796 -1.027 -3.149", "F 1.269 1.522 -0.341", "O -1.062 1.906 0.780", "H 0.554 1.110 -1.668", "H -1.753 0.678 -0.154", "H 0.566 -1.668 -0.720", "H 1.478 -2.490 2.454", "H 1.738 -0.147 3.044", "H -0.410 -0.984 2.328", "H 1.464 0.136 0.228", "H -0.139 1.888 0.406", "H -1.414 2.781 0.558"]}, "run_times": ["search by a learned potential (OrbMol-v2) plus a model of solvation, 2 runs (12 to 18 atoms): 74 to 939 s each on 16 vCPUs (AMD EPYC).", "convergence of saddles, with the descents to their ends, by B3LYP-D4 in C-PCM water, in PySCF, 4 runs (18 atoms): 271 to 691 s each on 8 vCPUs (AMD EPYC, Intel Xeon).", "relaxation of the lowest candidates by B3LYP-D4 in C-PCM water, in PySCF, 3 runs (18 atoms): 220 to 280 s each on 8 vCPUs (AMD EPYC, Intel Xeon).", "vibrations by B3LYP-D4 in C-PCM water, in PySCF, 5 runs (18 atoms): 191 to 339 s each on 16 vCPUs (AMD EPYC, Intel Xeon).", "def2-TZVPD single points in PySCF, in four functionals in SMD water, and in ωB97M-V also in C-PCM and a vacuum, 11 runs (2 to 18 atoms): 11 to 435 s each on 4 vCPUs (AMD EPYC, Intel Xeon).", "relaxation of the lowest candidates by B3LYP-D4 in C-PCM water, in PySCF, 5 runs (2 to 12 atoms): 12 to 195 s each on 4 vCPUs (AMD EPYC).", "vibrations by B3LYP-D4 in C-PCM water, in PySCF, 5 runs (2 to 12 atoms): 7 to 177 s each on 4 vCPUs (AMD EPYC).", "search by a learned potential (OrbMol-v2) plus a model of solvation, 4 runs (2 to 8 atoms): 11 to 308 s each on 4 vCPUs (AMD EPYC)."]}